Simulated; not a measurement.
{"formula": "La2Cu3Ga4Ge", "space_group": "P-4m2", "property": "relaxed structure and formation energy", "method": {"name": "r²SCAN", "program": "dft", "known_error": "On alloys and other crystals with few anions or none in our tests, it missed measured formation enthalpies by 0.05 eV per atom and volumes by 1.5% on average. Its competing phases and elements may have used any of our builds. Put on one zero, their energies agreed within 0.13 meV per atom in nine of ten, but about one magnetic run in fifty ended in another state."}, "notes": ["A learned potential took the relaxation's first steps, and DFT finished it. No distortion of lower symmetry was looked for, except any that an order of spins or orbitals brings, so the crystal may be unstable against one.", "The hull is built from a list of measured and predicted phases of these elements, in the same method. Most of those were relaxed by a learned potential and then loosely by DFT, which in a few left the potential's cell as it was.", "In our tests the cohesive energies of 22 transition metals missed by 0.4 eV per atom on average, and a compound carries its elements' errors in proportion.", "The states at the Fermi level are averaged over about 0.1 eV.", "A label such as Cu1 counts that element's sites, in the structure's order.", "The formation energy is relative to double hcp La, fcc Cu, α-Ga and diamond Ge.", "Our list of phases has no other structure of this formula, so none was compared."], "values": {"formation_energy_eV_per_atom": -0.525, "energy_above_hull_meV_per_atom": 64, "cohesive_energy_eV_per_atom": 4.0, "band_gap_eV": 0.0, "states_at_fermi_level_per_eV_per_atom": 0.36, "unenhanced_sommerfeld_coefficient_mJ_per_K2_per_mol_of_atoms": 0.85, "density_g_per_cm3": 7.29, "volume_Å3_per_atom": 18.67, "magnetic_order": "none", "dimensions_of_bonding": 3, "is_polar": false, "nearest_neighbours_Å": {"Cu–Ga": 2.42, "Ga–Ge": 2.57, "La–Ga": 3.23}, "neighbours": {"La": "8 Ga (4 at 3.23 and 4 at 3.31 Å), 6 Cu (4 at 3.26 and 2 at 3.37 Å) and 2 Ge at 3.37 Å", "Cu1": "4 Ga at 2.57 Å, 4 Ge at 3.01 Å and 4 La at 3.37 Å [distorted cuboctahedron]", "Cu2": "5 Ga (1 at 2.42 and 4 at 2.49 Å) and 4 La at 3.26 Å", "Ga1 and Ga2": "4 Cu at 2.49 Å, 4 Ga at 3.01 Å and 4 La at 3.31 Å", "Ga3": "3 Cu (1 at 2.42 and 2 at 2.57 Å), 2 Ge at 2.57 Å and 4 La at 3.23 Å", "Ge": "4 Ga at 2.57 Å, 4 Cu at 3.01 Å and 4 La at 3.37 Å [distorted cuboctahedron]"}, "shortest_distances_of_other_pairs_Å": {"Cu–Cu": 3.96}, "lowest_mixture_of_other_formulas": [{"formula": "LaCuGa3", "space_group": "I4mm", "share_of_atoms": 0.5, "formation_energy_eV_per_atom": -0.608}, {"formula": "LaCu2GaGe", "space_group": "P4/nmm", "share_of_atoms": 0.5, "formation_energy_eV_per_atom": -0.57, "structure_is_from": "OQMD"}], "energy_above_that_mixture_meV_per_atom": 64}, "structure": {"cell": {"a": 4.261, "c": 10.282}, "sites": [["La", "2g", 0, 0.5, 0.2533], ["Cu", "1a", 0, 0, 0], ["Cu", "2g", 0, 0.5, 0.6251], ["Ga", "1c", 0.5, 0.5, 0.5], ["Ga", "1d", 0, 0, 0.5], ["Ga", "2g", 0, 0.5, 0.86], ["Ge", "1b", 0.5, 0.5, 0]], "relaxed_in": "r²SCAN", "before_relaxation": {"source": "a calculated one from the Alexandria database", "space_group": "P-4m2", "cell": {"a": 4.275, "c": 10.449}, "sites": [["La", "2g", 0, 0.5, 0.2528], ["Cu", "1a", 0, 0, 0], ["Cu", "2g", 0, 0.5, 0.6267], ["Ga", "1c", 0.5, 0.5, 0.5], ["Ga", "1d", 0, 0, 0.5], ["Ga", "2g", 0, 0.5, 0.8588], ["Ge", "1b", 0.5, 0.5, 0]]}}, "notes_on_the_results": {"notes": ["No lower state came from starting with parallel or opposed spins."]}, "run_times": {"relaxation_and_ground_state": ["The learned potential PET-MAD, first guess at the structure, which DFT may not use (10 atoms): 14 s on 4 vCPUs (AMD EPYC).", "r²SCAN single point, 8 runs (10 atoms): from 13 s (192 k-points, light settings) to 33 s (192 k-points, spin-polarised, light settings) on 4 vCPUs (AMD EPYC), summing to 3.0 min.", "r²SCAN single point, 4 runs (20 atoms, spin-polarised, light settings): from 17 s (98 k-points) to 36 s (96 k-points) on 16 vCPUs (AMD EPYC), summing to 95 s.", "r²SCAN relaxation (10 atoms, 196 k-points, 5 steps): 31 s on 4 vCPUs (AMD EPYC).", "r²SCAN relaxation (10 atoms, 486 k-points, 4 steps): 17 s on 16 vCPUs (AMD EPYC).", "r²SCAN single point with band energies (10 atoms, 256 k-points, bands at 126 k-points): 16 s on 16 vCPUs (AMD EPYC).", "Together these used 49 vCPU-minutes."]}}